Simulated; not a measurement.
{"formula": "C7H8BrNO2S", "space_group": "P2_1/c", "property": "effective masses", "method": {"name": "r²SCAN+rVV10 without spin–orbit coupling or phonons, as the bare bands' conductivity masses, averaged over each edge's carriers at 300 K", "program": "The DFT code and BoltzTraP2 26.3.1"}, "notes": ["A carrier's mass is the harmonic mean over directions.", "The distance to the next band is the least at one k-point, among the states within 0.1 eV of the edge.", "A density-of-states mass gives the effective density of states at 300 K, and can lie under the conductivity mass where a band isn't parabolic.", "Values are capped at 50 mₑ. A heavier mass is only rough, and the interpolation's noise can make it far too light.", "Coordinates of k are in the reciprocal axes of the conventional cell.", "The remaining notes are on the crystal's structure and ground state.", "In a crystal of molecules, the gap in r²SCAN+rVV10 was typically 35 to 45% narrower than by G₀W₀ in our tests."], "caution": "Some of these results are doubtful; see the notes after them.", "values": {"electron_mass_mₑ": 4.9, "electron_masses_by_direction_mₑ": {"along b": 1.7, "at 3° from c": "over 50", "at 3° from the normal to the bc plane": "over 50"}, "electron_density_of_states_mass_mₑ": 9.4, "effective_density_of_conduction_states_at_300_K_per_cm3": 7.3e+20, "conduction_bottom_at": "zone-boundary point k = (0, 0.5, 0.5)", "distance_to_the_next_conduction_band_eV": 0.0, "hole_mass_mₑ": 14, "hole_masses_by_direction_mₑ": {"at 3° from c": 8.5, "at 3° from the normal to the bc plane": 18, "along b": 26}, "hole_density_of_states_mass_mₑ": 12, "effective_density_of_valence_states_at_300_K_per_cm3": 1.1e+21, "valence_top_at": "zone-boundary point k = (0.5, 0, 0)", "distance_to_the_next_valence_band_eV": 0.0}, "structure": {"cell": {"a": 9.626, "b": 5.623, "c": 15.992, "beta": 96.8}, "sites": [["C", "4e", 0.0077, 0.2436, 0.3976], ["C", "4e", 0.3228, 0.2468, 0.8341], ["C", "4e", 0.3336, 0.0289, 0.2983], ["C", "4e", 0.4281, 0.1642, 0.8945], ["C", "4e", 0.4437, 0.0227, 0.6206], ["C", "4e", 0.4519, 0.6092, 0.8199], ["C", "4e", 0.4548, 0.6964, 0.0821], ["H", "4e", 0.049, 0.6638, 0.1584], ["H", "4e", 0.0634, 0.6995, 0.558], ["H", "4e", 0.0856, 0.12, 0.4277], ["H", "4e", 0.1536, 0.1646, 0.7496], ["H", "4e", 0.2504, 0.536, 0.7523], ["H", "4e", 0.3718, 0.7402, 0.5358], ["H", "4e", 0.4192, -0.0099, 0.922], ["H", "4e", 0.4618, 0.7809, 0.7906], ["O", "4e", 0.0032, 0.1394, 0.1884], ["O", "4e", 0.1713, 0.6074, 0.4383], ["N", "4e", 0.208, 0.0989, 0.8033], ["S", "4e", 0.0952, 0.0023, 0.8656], ["Br", "4e", 0.2805, 0.208, 0.5901]], "relaxed_in": "r²SCAN+rVV10", "starting_structure": "a measured one from the Crystallography Open Database"}, "ground_state": {"method": "r²SCAN+rVV10", "program": "dft", "energy_above_hull_meV_per_atom": 279, "magnetic_order": "none"}, "notes_on_the_results": {"notes": ["Electrons, whose edge lies at the zone-boundary point k = (0, 0.5, 0.5): 1.66 mₑ along b, 100 at 3° from c and 370 at 3° from the normal to the bc plane, with a harmonic mean of 4.88. Their density-of-states mass, with all bands and valleys, is 9.43 mₑ. Two bands meet at the edge, to within 5 meV.", "HSE06 puts the conduction bottom at zone-boundary point k = (0.5, 0.5, 0), so the electrons' masses may differ from these.", "The remaining notes are on the crystal's structure and ground state.", "Its volume ends 6% smaller than in the measured structure from which it began. The calculation leaves out thermal and zero-point expansion."], "on_the_method": {"known_error": "We have no test on crystals of molecules or on bands as narrow as its electrons' and holes', whose masses depend strongly on the functional, and whose real carriers often hop as small polarons."}}, "run_times": {"this_property": ["r²SCAN+rVV10 single point with band energies, 6 runs (80 atoms, 12 k-points): from 10 s (bands at 2 k-points) to 2.9 min (bands at 320 k-points) on 16 vCPUs (Intel Xeon), summing to 7.5 min.", "BoltzTraP2, band interpolation and Boltzmann transport (80 atoms, 12 bands, 398 irreducible k-points): 6 s on 4 vCPUs (AMD EPYC).", "Together these used 2.0 vCPU-hours."]}}